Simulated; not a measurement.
{"subject": "A step of wet etching: the Si–N bond of Si(NH₂)₃–NH₂, attacked in water by water, with 4 further water molecules", "context": "The cluster is a free molecule that stands for one site of silicon nitride, with no lattice to hold it. The etchant is met in rinses and every aqueous bath. Clusters and etchants are crossed systematically, so this needn't be a workable etch, and one step's rate isn't a film's etch rate.", "cluster_smiles": "N[Si:1](N)(N)[NH2:2]", "etchant_smiles": "[OH2:3]", "numbered_atoms": "1 is the centre, 2 leaves it, and 3 or an atom like it attacks. Protons on N, O, S and halogens are free to move, so the names are of the starting forms.", "total_charge": 0, "method": {"search": "A learned potential (OrbMol-v2), with a correction for the solvent that we fitted to DFT, searched at random for the complexes, intermediates and saddles, with protons passing directly or by way of the other molecules. It kept only paths on which the named etchant breaks the named bond, though a water may bind the centre too, and which leave the cluster's other bonds whole. So an attack by another of the molecules, on another bond or on a capping group may be faster. Most of that search ran on a quicker network that we taught to copy the potential, which then refined the lowest. All structures are closed shells, so no path by way of radicals, or of the solid's own electrons and holes, was searched.", "structures_and_vibrations": "B3LYP-D4 in PySCF, in a C-PCM continuum of water with SMD's radii (but at least 2 Å for metals), then converged the lowest candidates, followed each saddle downhill to both its ends by relaxations in short steps, and gave the vibrations, by differences of its forces. Its basis is def2-SVP on H to F, and def2-TZVP on heavier atoms without the main groups' f functions, with diffuse functions on N, chalcogens and halogens. Every structure, vibration and energy here is from DFT or beyond. ", "energies": "Final energies are single points by PySCF, in the def2-TZVPD basis with density fitting, in SMD's continuum of water at 25 °C, with SMD18's radii for Br and I and at least 2 Å for each metal. Elements past Kr have def2's scalar-relativistic core potentials, and there is no other relativity, no spin–orbit coupling and no counterpoise correction. The second continuum is C-PCM, with 1.2 times the van der Waals radii (1.32 Å for H, and at least 2.4 Å for metals) and no surface tensions. The values in a vacuum are on the same structures. There most ions with two or more negative charges don't bind their last electrons, which only the basis holds in. CCSD(T) is a composite estimate of its basis limit in a vacuum, with ωB97M-V's solvation energy added: Hartree–Fock in quadruple zeta, MP2's correlation extrapolated from triple and quadruple zeta (both by PySCF), and Psi4's DLPNO-CCSD(T) less its local MP2 in triple zeta, with its normal cut-offs, but for a tight one on pairs and looser ones on triples. The bases are jun-cc-pV(n+d)Z for H, B to F and Al to Cl, cc-pwCVnZ for the d block, and aug-cc-pwCVnZ less its highest diffuse shell for the heavier p block, with core potentials from Cu on. The d block's outer cores and the heavier p block's d shells are correlated, and other cores are frozen. On 14 small reactions of ours, the local approximation was 0.014 eV (0.6% of their mean size) from canonical CCSD(T) on average, and at most 0.04 eV (3%), and bound every complex a little too weakly.", "charges_and_bond_orders": "Charges, Wiberg's bond orders (both in intrinsic atomic orbitals) and frontier levels are ωB97M-V's in SMD. Atoms are numbered by their lines in that point's own structure, and angles are in degrees.", "free_energies": "A free energy adds to each method's energy the zero-point and thermal terms of a rigid rotor and harmonic oscillator, with Grimme's free-rotor entropy for soft modes, at 1 mol/L. Each state is the lowest arrangement that was found for it, with no symmetry number or entropy of conformers, so values are for one bond. Changes of conformer and of hydrogen bonds, the moves of protons away from an intermediate's centre or within the reactants' and products' complexes, and a metal's uptake of water are all taken to be fast.", "barriers_and_rates": "The barrier is the largest rise in free energy along the path, from the separate reactants, their complex, or any intermediate that is reached before that rise's top. B3LYP-D4, with estimated thermal terms, judges which minima off the path are so reached. But where such a minimum seemed deep enough to raise the barrier, and its way in lay within about 30 kJ/mol of that top, ωB97M-V at 25 °C settles it for all methods. Every method's barrier is along the path that is lowest by ωB97M-V, which needn't be its own lowest. Rates are Eyring's, with no tunnelling or recrossing. The continuum is that of pure water at 25 °C at every temperature, which is a rough stand-in for a hot or concentrated bath, and its own entropy is counted in the energy. Bringing molecules together costs a gas's entropy here, so a barrier from the separate reactants probably grows too fast with temperature, by roughly 15 kJ/mol in 100 K, and these rates give no reliable activation energy."}, "known_errors": "These calculations missed their check against measurements, in every method. On 31 measured rates of molecules in water, ωB97M-V's barriers are 13 kJ/mol (17%) off on average, which is over a hundredfold in rate. It orders 49 of 53 clearly different pairs of molecules' rates rightly, but its differences are about as far off as the measured ones are large. Against 19 etch rates of Si, Ge and their compounds, each taken as one site's barrier, it's 27 kJ/mol (30%) off, and orders only 16 of 21 clear pairs rightly, so it doesn't predict selectivities. Its 22 activation energies are 30 kJ/mol (51%) too low on average. No molecule tested an oxidation, fluoride's attack on Si, or any bond of Si or Ge but Si–O, and nothing tested HfO₂, ZrO₂, a low-k film or any III–V compound but AlN. For Si–N bonds, ωB97M-V's barriers are 38 kJ/mol (40%) too low on average against six etch rates of silicon nitride, and they wrongly make it faster than silica in dilute HF. In our own tests, three new searches in place of the one, with an earlier and less thorough way of following them up, moved 102 barriers by 4 kJ/mol (6%) on average, 13 of them by over 10, and by at most 26. Converging and vibrating the structures again in a triple-zeta basis on every atom moved 21 smaller cases' barriers by 1.2 kJ/mol (1.4%) on average, and by at most 4. The forces leave out the grid's response. Adding it, on a finer grid, moved 34 structures' free energies by 0.3 kJ/mol on average (0.4% of a typical barrier), and by at most 3.", "separate_reactants": {"about": "The zero of every level is the cluster alone at 1 mol/L, and the etchant together with its waters at 11.1 mol/L, which is pure water's 55.3 shared among such clusters, each in the continuum.", "cluster": {"centre": "Si2", "centre's_charge": 1.73, "centre's_neighbours": [{"atoms": "Si2–N5", "group": "NH₂, which leaves", "length_ang": 1.724, "bond_order": 0.8, "charge": -1.06, "hydrogen_bonds_accepted": 0}, {"atoms": "Si2–N1", "group": "NH₂", "length_ang": 1.724, "bond_order": 0.8, "charge": -1.06, "hydrogen_bonds_accepted": 0, "angle_from_the_leaving_atom": 103}, {"atoms": "Si2–N3", "group": "NH₂", "length_ang": 1.724, "bond_order": 0.8, "charge": -1.06, "hydrogen_bonds_accepted": 0, "angle_from_the_leaving_atom": 103}, {"atoms": "Si2–N4", "group": "NH₂", "length_ang": 1.724, "bond_order": 0.8, "charge": -1.06, "hydrogen_bonds_accepted": 0, "angle_from_the_leaving_atom": 123}], "highest_filled_eV": -9.204, "lowest_empty_eV": 0.841}, "etchant_with_its_waters": {"molecules": "5 H₂O", "highest_filled_eV": -11.423, "imaginary_modes_counted_as_real_per_cm": ["6i"]}}, "mechanism": "associative: the centre takes a new group, and the bond breaks afterwards", "lowest_path_found": [{"point": "the reactants' complex", "molecules": "SiH₈N₄ + 5 H₂O", "free_energy_at_25_C_kJ_per_mol": {"ωB97M-V": 11.5, "PBE0-D3(BJ)": 2.8, "r²SCAN-D4": 2.9, "LC-ωPBE-D3(BJ)": 8.4, "CCSD(T)": 14.2, "ωB97M-V in C-PCM": 22.6}, "energy_without_thermal_terms_by_ωB97M-V_kJ_per_mol": -46.2, "centre": "Si2", "centre's_charge": 1.75, "centre's_neighbours": [{"atoms": "Si2–N5", "group": "NH₂, which leaves", "length_ang": 1.735, "bond_order": 0.77, "charge": -1.01, "hydrogen_bonds_accepted": 1}, {"atoms": "Si2–N1", "group": "NH₂", "length_ang": 1.735, "bond_order": 0.76, "charge": -1.03, "hydrogen_bonds_accepted": 1, "angle_from_the_leaving_atom": 104}, {"atoms": "Si2–N3", "group": "NH₂", "length_ang": 1.711, "bond_order": 0.83, "charge": -1.05, "hydrogen_bonds_accepted": 0, "angle_from_the_leaving_atom": 104}, {"atoms": "Si2–N4", "group": "NH₂", "length_ang": 1.734, "bond_order": 0.78, "charge": -1.01, "hydrogen_bonds_accepted": 1, "angle_from_the_leaving_atom": 122}]}, {"point": "saddle 1", "what": "Between the two ends of its descents, Si2–O7 forms.", "unstable_mode_per_cm": "112i", "that_mode_mostly_changes": ["Si2–O7"], "free_energy_at_25_C_kJ_per_mol": {"ωB97M-V": 75.7, "PBE0-D3(BJ)": 70.4, "r²SCAN-D4": 62.2, "LC-ωPBE-D3(BJ)": 73.6, "CCSD(T)": 84.6, "ωB97M-V in C-PCM": 84.7}, "energy_without_thermal_terms_by_ωB97M-V_kJ_per_mol": 17.6, "centre": "Si2", "centre's_charge": 1.74, "centre's_neighbours": [{"atoms": "Si2–N5", "group": "NH₂, which leaves", "length_ang": 1.722, "bond_order": 0.8, "charge": -1.01, "hydrogen_bonds_accepted": 1}, {"atoms": "Si2–N1", "group": "NH₂", "length_ang": 1.698, "bond_order": 0.87, "charge": -1.03, "hydrogen_bonds_accepted": 0, "angle_from_the_leaving_atom": 129}, {"atoms": "Si2–N3", "group": "NH₂", "length_ang": 1.723, "bond_order": 0.81, "charge": -1.06, "hydrogen_bonds_accepted": 0, "angle_from_the_leaving_atom": 102}, {"atoms": "Si2–N4", "group": "NH₃", "length_ang": 1.858, "bond_order": 0.53, "charge": -0.78, "hydrogen_bonds_accepted": 0, "angle_from_the_leaving_atom": 106}, {"atoms": "Si2–O7", "group": "OH", "length_ang": 2.585, "bond_order": 0.14, "charge": -0.92, "hydrogen_bonds_accepted": 2, "angle_from_the_leaving_atom": 79}]}, {"point": "intermediate 1", "what": "an adduct", "molecules": "SiH₁₀N₄O + 4 H₂O", "free_energy_at_25_C_kJ_per_mol": {"ωB97M-V": -6.9, "PBE0-D3(BJ)": -12.9, "r²SCAN-D4": -18.2, "LC-ωPBE-D3(BJ)": -11.8, "CCSD(T)": -5.3, "ωB97M-V in C-PCM": 10.4}, "energy_without_thermal_terms_by_ωB97M-V_kJ_per_mol": -79.3, "note": "It's the same molecule as intermediate 2, but for its conformer and any protons away from the centre, with a like group named as the one that leaves. So no saddle need be crossed between them.", "centre": "Si2", "centre's_charge": 1.73, "centre's_neighbours": [{"atoms": "Si2–N5", "group": "NH₂, which leaves", "length_ang": 1.755, "bond_order": 0.74, "charge": -1.0, "hydrogen_bonds_accepted": 1}, {"atoms": "Si2–N1", "group": "NH₃", "length_ang": 2.086, "bond_order": 0.36, "charge": -0.77, "hydrogen_bonds_accepted": 0, "angle_from_the_leaving_atom": 86}, {"atoms": "Si2–N3", "group": "NH₂", "length_ang": 1.758, "bond_order": 0.74, "charge": -1.0, "hydrogen_bonds_accepted": 1, "angle_from_the_leaving_atom": 119}, {"atoms": "Si2–N4", "group": "NH₂", "length_ang": 1.763, "bond_order": 0.73, "charge": -1.0, "hydrogen_bonds_accepted": 1, "angle_from_the_leaving_atom": 119}, {"atoms": "Si2–O7", "group": "OH", "length_ang": 1.748, "bond_order": 0.59, "charge": -0.91, "hydrogen_bonds_accepted": 1, "angle_from_the_leaving_atom": 91}]}, {"point": "intermediate 2", "what": "an adduct", "molecules": "SiH₁₀N₄O + 4 H₂O", "free_energy_at_25_C_kJ_per_mol": {"ωB97M-V": -4.7, "PBE0-D3(BJ)": -10.2, "r²SCAN-D4": -14.9, "LC-ωPBE-D3(BJ)": -9.1, "CCSD(T)": -4.0, "ωB97M-V in C-PCM": 12.8}, "energy_without_thermal_terms_by_ωB97M-V_kJ_per_mol": -76.6, "note": "It's the same molecule as intermediate 1, but for its conformer and any protons away from the centre, with a like group named as the one that leaves. So no saddle need be crossed between them.", "centre": "Si2", "centre's_charge": 1.73, "centre's_neighbours": [{"atoms": "Si2–N5", "group": "NH₃, which leaves", "length_ang": 2.082, "bond_order": 0.37, "charge": -0.77, "hydrogen_bonds_accepted": 0}, {"atoms": "Si2–N1", "group": "NH₂", "length_ang": 1.764, "bond_order": 0.73, "charge": -0.99, "hydrogen_bonds_accepted": 1, "angle_from_the_leaving_atom": 86}, {"atoms": "Si2–N3", "group": "NH₂", "length_ang": 1.755, "bond_order": 0.74, "charge": -1.01, "hydrogen_bonds_accepted": 1, "angle_from_the_leaving_atom": 87}, {"atoms": "Si2–N4", "group": "NH₂", "length_ang": 1.754, "bond_order": 0.74, "charge": -1.0, "hydrogen_bonds_accepted": 1, "angle_from_the_leaving_atom": 85}, {"atoms": "Si2–O8", "group": "OH", "length_ang": 1.752, "bond_order": 0.58, "charge": -0.9, "hydrogen_bonds_accepted": 1, "angle_from_the_leaving_atom": 176}]}, {"point": "saddle 2", "what": "Between the two ends of its descents, Si2–N5 breaks.", "unstable_mode_per_cm": "133i", "that_mode_mostly_changes": ["Si2–N5"], "free_energy_at_25_C_kJ_per_mol": {"ωB97M-V": -4.3, "PBE0-D3(BJ)": -8.2, "r²SCAN-D4": -13.7, "LC-ωPBE-D3(BJ)": -4.3, "CCSD(T)": 0.5, "ωB97M-V in C-PCM": 7.4}, "energy_without_thermal_terms_by_ωB97M-V_kJ_per_mol": -67.0, "centre": "Si2", "centre's_charge": 1.76, "centre's_neighbours": [{"atoms": "Si2–N5", "group": "NH₃, which leaves", "length_ang": 2.528, "bond_order": 0.18, "charge": -0.82, "hydrogen_bonds_accepted": 0}, {"atoms": "Si2–N1", "group": "NH₂", "length_ang": 1.745, "bond_order": 0.75, "charge": -1.0, "hydrogen_bonds_accepted": 1, "angle_from_the_leaving_atom": 80}, {"atoms": "Si2–N3", "group": "NH₂", "length_ang": 1.75, "bond_order": 0.74, "charge": -1.0, "hydrogen_bonds_accepted": 1, "angle_from_the_leaving_atom": 80}, {"atoms": "Si2–N4", "group": "NH₂", "length_ang": 1.747, "bond_order": 0.74, "charge": -1.0, "hydrogen_bonds_accepted": 1, "angle_from_the_leaving_atom": 80}, {"atoms": "Si2–O7", "group": "OH", "length_ang": 1.681, "bond_order": 0.7, "charge": -0.96, "hydrogen_bonds_accepted": 0, "angle_from_the_leaving_atom": 178}], "other_imaginary_modes_counted_as_real_per_cm": ["19i"]}, {"point": "the products' complex", "molecules": "SiH₉N₃O₂ + NH₃ + 3 H₂O", "free_energy_at_25_C_kJ_per_mol": {"ωB97M-V": -71.2, "PBE0-D3(BJ)": -73.0, "r²SCAN-D4": -87.7, "LC-ωPBE-D3(BJ)": -76.6, "CCSD(T)": -68.9, "ωB97M-V in C-PCM": -53.1}, "energy_without_thermal_terms_by_ωB97M-V_kJ_per_mol": -127.0, "centre": "Si2", "centre's_charge": 1.75, "centre's_neighbours": [{"atoms": "Si2–N5", "group": "NH₃, which leaves", "length_ang": 3.937, "bond_order": 0, "charge": -0.84, "hydrogen_bonds_accepted": 1}, {"atoms": "Si2–N1", "group": "NH₂", "length_ang": 1.73, "bond_order": 0.8, "charge": -1.05, "hydrogen_bonds_accepted": 0}, {"atoms": "Si2–N3", "group": "NH₃", "length_ang": 2.001, "bond_order": 0.4, "charge": -0.76, "hydrogen_bonds_accepted": 0}, {"atoms": "Si2–N4", "group": "NH₃", "length_ang": 2.022, "bond_order": 0.4, "charge": -0.76, "hydrogen_bonds_accepted": 0}, {"atoms": "Si2–O7", "group": "OH", "length_ang": 1.667, "bond_order": 0.72, "charge": -0.96, "hydrogen_bonds_accepted": 0}, {"atoms": "Si2–O10", "group": "O", "length_ang": 1.617, "bond_order": 0.84, "charge": -1.04, "hydrogen_bonds_accepted": 3}], "imaginary_modes_counted_as_real_per_cm": ["11i"]}], "barrier": {"at_25_C_kJ_per_mol": {"ωB97M-V": 75.7, "PBE0-D3(BJ)": 70.4, "r²SCAN-D4": 62.2, "LC-ωPBE-D3(BJ)": 73.6, "CCSD(T)": 84.6, "ωB97M-V in C-PCM": 84.7}, "range_over_the_methods_kJ_per_mol": 22.5, "that_range_as_percent_of_ωB97M-V's_barrier": 30, "by_ωB97M-V_it_runs": "from the separate reactants to saddle 1", "its_parts_by_ωB97M-V_kJ_per_mol": {"energy_in_a_vacuum": 34.4, "the_continuum": -16.8, "zero_point_energy": 9.4, "thermal_enthalpy": -3.1, "minus_T_times_entropy": 51.7}, "the_same_rise_by_the_structures'_B3LYP-D4_kJ_per_mol": 73.1}, "rates": [{"celsius": 25, "barrier_by_ωB97M-V_kJ_per_mol": 75.7, "log10_of_the_rate_per_second_in_pure_water": {"ωB97M-V": -0.5, "PBE0-D3(BJ)": 0.5, "r²SCAN-D4": 1.9, "LC-ωPBE-D3(BJ)": -0.1, "CCSD(T)": -2.0, "ωB97M-V in C-PCM": -2.0}}, {"celsius": 80, "barrier_by_ωB97M-V_kJ_per_mol": 85.8, "log10_of_the_rate_per_second_in_pure_water": {"ωB97M-V": 0.2, "PBE0-D3(BJ)": 1.0, "r²SCAN-D4": 2.2, "LC-ωPBE-D3(BJ)": 0.5, "CCSD(T)": -1.1, "ωB97M-V in C-PCM": -1.1}}, {"celsius": 160, "barrier_by_ωB97M-V_kJ_per_mol": 100.6, "log10_of_the_rate_per_second_in_pure_water": {"ωB97M-V": 0.8, "PBE0-D3(BJ)": 1.5, "r²SCAN-D4": 2.5, "LC-ωPBE-D3(BJ)": 1.1, "CCSD(T)": -0.2, "ωB97M-V in C-PCM": -0.3}}], "another_path": {"mechanism": "associative: the centre takes a new group, and the bond breaks afterwards", "points": ["the reactants' complex", {"point": "saddle 3", "what": "Between the two ends of its descents, Si2–O10 forms.", "unstable_mode_per_cm": "120i", "that_mode_mostly_changes": ["Si2–O10"], "free_energy_at_25_C_kJ_per_mol": {"ωB97M-V": 78.4, "PBE0-D3(BJ)": 70.8, "r²SCAN-D4": 63.2, "LC-ωPBE-D3(BJ)": 76.0, "CCSD(T)": 87.6, "ωB97M-V in C-PCM": 86.4}, "energy_without_thermal_terms_by_ωB97M-V_kJ_per_mol": 16.1, "centre": "Si2", "centre's_charge": 1.74, "centre's_neighbours": [{"atoms": "Si2–N5", "group": "NH₃, which leaves", "length_ang": 1.855, "bond_order": 0.54, "charge": -0.79, "hydrogen_bonds_accepted": 0}, {"atoms": "Si2–N1", "group": "NH₂", "length_ang": 1.724, "bond_order": 0.81, "charge": -1.06, "hydrogen_bonds_accepted": 0, "angle_from_the_leaving_atom": 105}, {"atoms": "Si2–N3", "group": "NH₂", "length_ang": 1.699, "bond_order": 0.87, "charge": -1.03, "hydrogen_bonds_accepted": 0, "angle_from_the_leaving_atom": 108}, {"atoms": "Si2–N4", "group": "NH₂", "length_ang": 1.729, "bond_order": 0.79, "charge": -1.0, "hydrogen_bonds_accepted": 1, "angle_from_the_leaving_atom": 108}, {"atoms": "Si2–O10", "group": "OH", "length_ang": 2.56, "bond_order": 0.15, "charge": -0.92, "hydrogen_bonds_accepted": 2, "angle_from_the_leaving_atom": 73}]}, "intermediate 2", "saddle 2", "the products' complex"], "barrier_at_25_C_kJ_per_mol": {"ωB97M-V": 78.4, "PBE0-D3(BJ)": 70.8, "r²SCAN-D4": 63.2, "LC-ωPBE-D3(BJ)": 76.0, "CCSD(T)": 87.6, "ωB97M-V in C-PCM": 86.4}}, "net_reaction": {"about": "That bond's reaction with the neutral reagent, between separate molecules in the continuum with no explicit water, each at 1 mol/L but for water, which is pure. Against eight measured equilibria, ωB97M-V's net reactions are 28 kJ/mol (109%) too favourable for the four in which HF replaces a borate's OH, and 6 (47%) off on average for the rest.", "smiles": "N[Si](N)(N)N + O >> N + N[Si](N)(N)O", "free_energy_at_25_C_kJ_per_mol": {"ωB97M-V": -51.2, "PBE0-D3(BJ)": -48.8, "r²SCAN-D4": -53.6, "LC-ωPBE-D3(BJ)": -48.7, "CCSD(T)": -50.5, "ωB97M-V in C-PCM": -54.9}, "energy_without_thermal_terms_by_ωB97M-V_kJ_per_mol": -41.9}, "other_saddles_or_held_points": {"about": "These are the structures' own B3LYP-D4 energies, with no thermal terms, above the reactants' complex. None is on the paths above.", "list": [{"between": ["intermediate 2", "an adduct"], "is_a_saddle": true, "energy_kJ_per_mol": 58.2, "changing_bonds_ang": ["O–H 1.13", "O–H 1.38", "O–H 1.32", "O–H 1.09"]}, {"between": ["the reactants' complex", "an adduct"], "is_a_saddle": true, "energy_kJ_per_mol": 85.6, "changing_bonds_ang": ["Si–O 2.40"]}]}, "starts_in_the_search": 8189, "series": ["Si–NH₂, with NH₂ or OH on the centre, in which what changes is the number of OH groups on the centre", "Si–NH₂, with NH₂ or F on the centre, in which what changes is the number of F groups on the centre", "Si–NH₂, with NH₂ or NHSiH₃ on the centre, in which what changes is the number of NHSiH₃ groups on the centre", "Si(NH₂)₃ bound to N, in which what changes is the group that leaves", "Si(NH₂)₃–NH₂ with each etchant"], "structures_ang": {"the separate cluster": ["N -1.198 -1.166 0.421", "Si 0.000 -0.001 -0.001", "N 0.064 1.573 0.702", "N -0.334 0.322 -1.661", "N 1.466 -0.730 0.536", "H -1.166 -1.616 1.333", "H -2.162 -1.032 0.125", "H -0.646 2.262 0.464", "H 0.356 1.682 1.670", "H -0.529 -0.448 -2.296", "H 0.169 1.063 -2.143", "H 2.333 -0.197 0.517", "H 1.647 -1.711 0.332"], "the reactants' complex": ["N -0.121 1.168 -1.000", "Si -1.169 -0.095 -0.441", "N -0.637 -1.119 0.823", "N -2.531 0.730 0.245", "N -1.319 -1.160 -1.802", "O -1.484 2.199 2.428", "O 2.302 0.842 0.482", "O 2.676 -1.893 0.034", "O 1.102 1.236 2.987", "O 1.261 -2.186 -2.299", "H 0.223 1.122 -1.959", "H -0.360 2.132 -0.771", "H -0.556 -0.740 1.764", "H 0.126 -1.768 0.645", "H -2.989 1.435 -0.334", "H -3.247 0.153 0.687", "H -1.862 -2.012 -1.659", "H -1.598 -0.741 -2.691", "H -1.439 3.124 2.143", "H -1.875 1.712 1.653", "H 1.479 0.978 -0.055", "H 2.502 -0.115 0.363", "H 3.585 -2.179 -0.141", "H 2.198 -2.017 -0.825", "H 0.204 1.568 2.762", "H 1.538 1.080 2.118", "H 0.348 -1.812 -2.154", "H 1.645 -1.641 -3.003"], "saddle 1": ["N -2.187 0.322 0.594", "Si -0.865 1.152 -0.073", "N -1.086 2.755 0.520", "N 0.700 0.566 0.741", "N -0.471 1.430 -1.726", "O -0.819 -2.870 1.061", "O -0.429 -1.263 -0.885", "O 0.112 -1.180 2.941", "O 2.050 -1.254 -1.485", "O 2.410 1.476 -2.041", "H -3.022 0.836 0.861", "H -2.360 -0.659 0.406", "H -0.467 3.502 0.213", "H -1.375 2.908 1.483", "H 1.287 0.000 0.114", "H 1.268 1.362 1.050", "H -0.918 2.242 -2.153", "H -0.507 0.634 -2.359", "H -0.210 -1.888 2.318", "H -0.278 -3.657 0.902", "H -1.030 -1.468 -1.615", "H -0.664 -2.254 0.242", "H 0.910 -1.545 3.350", "H 0.510 -0.020 1.585", "H 1.038 -1.338 -1.300", "H 2.482 -1.935 -0.950", "H 1.440 1.629 -1.949", "H 2.479 0.516 -1.847"], "intermediate 1": ["N -0.306 -1.462 -1.491", "Si -0.736 -0.029 -0.037", "N -2.370 -0.676 -0.049", "N -0.236 1.144 -1.256", "N 0.493 -0.829 0.926", "O -2.360 -2.989 1.557", "O -1.002 1.141 1.233", "O 1.308 2.498 1.985", "O 2.968 0.509 0.790", "O 2.486 1.375 -1.816", "H 0.685 -1.447 -1.752", "H -0.512 -2.413 -1.172", "H -3.082 -0.089 0.386", "H -2.746 -1.049 -0.920", "H -0.484 2.109 -1.039", "H -0.517 0.959 -2.219", "H 0.382 -0.704 1.931", "H 0.699 -1.810 0.746", "H -1.521 -2.970 2.041", "H -2.346 -2.159 1.004", "H -0.834 -1.329 -2.359", "H -1.669 1.812 1.033", "H 0.464 2.050 1.742", "H 1.992 1.896 1.620", "H 2.971 0.856 -0.130", "H 2.123 -0.019 0.819", "H 1.509 1.305 -1.600", "H 2.639 2.319 -1.975"], "intermediate 2": ["N -0.110 1.956 -0.269", "Si -0.466 0.258 0.051", "N -2.087 -0.231 0.515", "N 0.861 -0.870 0.267", "N -0.156 0.733 2.054", "O -1.029 -2.824 -2.163", "O -1.991 -3.091 0.507", "O -0.620 -0.193 -1.635", "O 2.524 2.859 -0.339", "O 3.448 0.279 0.262", "H -0.441 2.635 0.417", "H -0.405 2.281 -1.190", "H -2.508 0.150 1.361", "H -2.782 -0.218 -0.230", "H 0.945 -1.335 1.169", "H 0.939 -1.578 -0.462", "H 0.804 1.052 2.216", "H -0.771 1.479 2.392", "H -0.855 -1.857 -2.010", "H -0.161 -3.208 -2.355", "H -0.307 -0.067 2.676", "H -1.644 -3.170 -0.407", "H -1.232 0.345 -2.156", "H -2.035 -2.108 0.629", "H 2.688 3.122 -1.257", "H 1.584 2.509 -0.335", "H 2.540 -0.127 0.251", "H 3.266 1.219 0.041"], "saddle 2": ["N -0.397 -2.311 0.845", "Si -0.196 -0.613 0.498", "N -1.600 0.432 0.472", "N 1.062 -0.166 -0.629", "N -1.281 -1.361 -1.659", "O 1.286 2.629 -0.693", "O 0.535 -0.170 1.944", "O -1.478 2.851 -0.913", "O 1.766 -3.718 -0.272", "O 1.392 2.485 2.033", "H -0.382 -2.532 1.842", "H 1.013 -3.200 0.128", "H -1.865 0.747 1.407", "H -2.435 0.071 0.015", "H 1.006 -0.506 -1.586", "H 1.233 1.632 -0.736", "H -2.232 -1.723 -1.541", "H -0.744 -2.107 -2.108", "H 0.347 2.895 -0.821", "H -1.515 1.987 -0.406", "H -1.181 -2.797 0.416", "H 0.863 0.756 2.008", "H -1.346 -0.598 -2.337", "H -1.906 3.499 -0.333", "H 1.419 2.635 1.052", "H 2.330 -3.046 -0.682", "H 1.998 -0.368 -0.275", "H 2.307 2.596 2.332"], "the products' complex": ["N -0.239 0.725 2.331", "Si 0.073 0.023 0.782", "N -0.060 -1.789 1.620", "N 0.313 1.895 0.055", "N 3.322 1.268 -1.061", "O -0.786 -2.509 -1.722", "O 1.640 -0.378 0.377", "O -3.379 -1.200 0.646", "O -1.841 1.199 -2.283", "O -1.087 -0.316 -0.293", "H -0.871 -1.664 -1.179", "H -0.424 1.714 2.467", "H 0.097 -2.508 0.909", "H -0.989 -1.970 2.011", "H 0.531 1.879 -0.945", "H 1.053 2.435 0.512", "H 2.958 1.546 -1.977", "H 4.198 0.771 -1.238", "H 0.084 -2.445 -2.143", "H 0.623 -1.954 2.365", "H -0.570 0.183 3.124", "H 2.210 0.258 -0.146", "H 3.574 2.133 -0.576", "H -2.496 -0.868 0.289", "H -2.369 0.620 -2.850", "H -1.549 0.613 -1.512", "H -0.551 2.436 0.147", "H -3.467 -2.095 0.290"], "saddle 3": ["N -1.936 -1.363 -1.671", "Si -1.246 -0.142 -0.667", "N -2.187 1.220 -1.049", "N -1.100 -0.997 0.829", "N 0.465 0.120 -1.336", "O 2.582 -0.973 0.297", "O 0.790 -3.071 0.683", "O 0.883 3.055 -1.039", "O 1.845 0.828 2.223", "O -0.141 1.627 0.815", "H -1.633 -2.329 -1.579", "H -2.186 -1.158 -2.635", "H -3.116 1.098 -1.443", "H -2.052 2.124 -0.613", "H -1.928 -1.538 1.081", "H -0.798 -0.438 1.624", "H 0.554 -0.306 -2.265", "H 1.223 -0.293 -0.746", "H 2.079 -1.795 0.494", "H 2.379 -0.368 1.055", "H 0.088 -2.365 0.758", "H 0.795 -3.515 1.544", "H 0.694 1.125 -1.433", "H 0.470 2.587 -0.222", "H 1.013 1.159 1.708", "H 1.792 3.266 -0.782", "H -0.832 2.044 1.348", "H 1.503 0.400 3.022"]}, "run_times": ["search by a learned potential (OrbMol-v2) plus a model of solvation (28 atoms): 1,008 s on 32 vCPUs (AMD EPYC).", "convergence of saddles, with the descents to their ends, by B3LYP-D4 in C-PCM water, in PySCF, 5 runs (28 atoms): 474 to 934 s each on 8 vCPUs (AMD EPYC).", "relaxation of the lowest candidates by B3LYP-D4 in C-PCM water, in PySCF, 4 runs (28 atoms): 328 to 402 s each on 8 vCPUs (AMD EPYC).", "vibrations by B3LYP-D4 in C-PCM water, in PySCF, 7 runs (28 atoms): 594 to 1,071 s each on 16 vCPUs (AMD EPYC, Intel Xeon).", "def2-TZVPD single points in PySCF, in four functionals in SMD water, and in ωB97M-V also in C-PCM and a vacuum, 13 runs (3 to 28 atoms): 14 to 1,138 s each on 4 vCPUs (AMD EPYC, Intel Xeon).", "search by a learned potential (OrbMol-v2) plus a model of solvation, 3 runs (12 to 15 atoms): 99 to 538 s each on 16 vCPUs (AMD EPYC).", "relaxation of the lowest candidates by B3LYP-D4 in C-PCM water, in PySCF, 5 runs (3 to 15 atoms): 17 to 165 s each on 4 vCPUs (AMD EPYC, Intel Xeon).", "vibrations by B3LYP-D4 in C-PCM water, in PySCF, 5 runs (3 to 15 atoms): 7 to 242 s each on 4 vCPUs (AMD EPYC).", "search by a learned potential (OrbMol-v2) plus a model of solvation, 2 runs (3 to 4 atoms): 10 to 14 s each on 4 vCPUs (AMD EPYC)."]}